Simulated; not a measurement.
{"formula": "Ba2LaAg", "space_group": "P4mm", "property": "altermagnetism and spin splitting", "method": {"name": "r²SCAN", "program": "dft", "known_error": "Its classing of a given order agreed with a second analysis for all 137 antiferromagnets in our tests, so it is as sure as the calculated order and structure."}, "notes": ["The remaining notes are on the crystal's structure and ground state.", "r²SCAN can give a metal moments that are too large, or that the real one lacks, and can choose the wrong order."], "values": {"is_altermagnet": false, "largest_spin_moment_within_a_sphere_μB": 0.26}, "structure": {"cell": {"a": 4.058, "c": 10.444}, "sites": [["Ba", "1a", 0, 0, 0], ["Ba", "1b", 0.5, 0.5, 0.365], ["La", "1a", 0, 0, 0.6443], ["Ag", "1b", 0.5, 0.5, 0.7911]], "relaxed_in": "r²SCAN", "starting_structure": "a calculated one from the Alexandria database"}, "ground_state": {"method": "r²SCAN", "program": "dft", "energy_above_hull_meV_per_atom": 57, "magnetic_order": "antiferromagnetic"}, "notes_on_the_results": {"notes": ["In the calculated order, spins are parallel out to 9.07 Å, and opposed in all of the La–La pairs at 10.44 Å and in all at 11.20 Å. The real crystal's pattern can be another.", "It isn't an altermagnet, since a translation takes one spin's atoms to the other's, which makes the two spins' bands the same at every k-point. None of the orders that were searched is one."]}}